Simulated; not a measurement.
{"formula": "La4RhSe2S", "space_group": "P2/m", "property": "plasma frequency and Fermi velocity", "method": {"name": "r²SCAN+rVV10", "program": "The DFT code and BoltzTraP2 26.3.1", "known_error": "In our tests on 28 metals, its plasma frequencies missed the measured ones by 13% in the median and were mostly too high, most of all in the magnets Fe and FeSn, at 1.7 and 2.6 times the measured."}, "notes": ["BoltzTraP2 interpolated the bands from 1921 irreducible k-points. The sums over the Fermi surface are at 300 K, without spin–orbit coupling. The plasma frequency is Drude's, unscreened. All electrons are taken to have one mean free path λ, which isn't calculated. Correlations that make electrons heavier are left out."], "structure": {"cell": {"a": 7.428, "b": 4.166, "c": 7.51, "beta": 109.97}, "sites": [["La", "2m", 0.2574, 0, 0.7588], ["La", "2n", 0.2303, 0.5, 0.2243], ["Rh", "1a", 0, 0, 0], ["Se", "1f", 0, 0.5, 0.5], ["Se", "1g", 0.5, 0, 0.5], ["S", "1e", 0.5, 0.5, 0]], "relaxed_in": "r²SCAN+rVV10", "starting_structure": "a calculated one from the Alexandria database"}, "values": {"plasma_frequency_eV": 2.5, "rms_fermi_velocity_1e5_m_per_s": 3.09, "resistivity_times_mean_free_path_1e-16_ohm_m2": 26.0, "lowest_plasma_frequency_eV": 1.91, "highest_plasma_frequency_eV": 3.15, "resistivity_times_mean_free_path_along_best_axis_1e-16_ohm_m2": 17.0, "resistivity_times_mean_free_path_along_worst_axis_1e-16_ohm_m2": 40.0}, "ground_state": {"method": "r²SCAN+rVV10", "program": "dft", "energy_above_hull_meV_per_atom": 45, "magnetic_order": "none"}, "notes_on_the_results": {"notes": ["The plasma frequency is 3.15 eV along b, 2.26 at 7° from [101] and 1.91 at 7° from [10−1], with a root mean square of 2.50. On their own k-mesh, these sums have 0.68 states per eV and atom at the Fermi level.", "The resistivity times λ is 17.0 × 10⁻¹⁶ Ω m² along b, 31.6 at 7° from [101] and 40.0 at 7° from [10−1], with a harmonic mean of 26.0."]}, "run_times": {"this_property": ["r²SCAN+rVV10 single point with band energies, 7 runs (8 atoms, 224 k-points): from 11 s (bands at 100 k-points) to 45 s (bands at 1,921 k-points) on 16 vCPUs (AMD EPYC), summing to 2.5 min.", "BoltzTraP2, band interpolation and Boltzmann transport, 4 runs (8 atoms): from 3 s (3 bands, 100 irreducible k-points) to 20 s (4 bands, 1,921 irreducible k-points) on 4 vCPUs (AMD EPYC), summing to 30 s.", "Together these used 41 vCPU-minutes."]}}